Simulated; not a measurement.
{"property": "local vibrational modes of a defect", "host": "germanium", "formula": "Ge", "defect": "P on a site of Ge paired with Sb on a site of Ge", "symbol": "P_Ge–Sb_Ge", "charge": "0", "space_group_of_the_host": "Fd-3m", "series": ["Local modes of P on a site of Ge paired with another defect, in germanium", "Local modes of P_Ge–Sb_Ge in germanium, by charge", "Local modes of P_Ge–Sb_Ge(0) across hosts"], "method": "Every value is calculated by DFT, and not measured, in the plane-wave PAW program VASP 6.6.1, and is in the meta-GGA r²SCAN unless it's under another method's name. The cell has 64 sites, on the measured lattice (at 298 K, doi:10.1107/S0021889875010965), with a shifted 2×2×2 k-mesh, a cutoff of 500 eV and the PAW files Ge_d, P_GW and Sb_GW. Each run began with a rough one in PBEsol. The form and spin that it starts from were the lowest at this charge in HSE06, in a search of many sites, shapes and spins in our DFT code, on an earlier build, in which this charge is stable for some Fermi levels. That leaves out states whose carrier spreads into the host's bands. Such a search misses a lower form in about 4% of cases. r²SCAN relaxed that start, and moved the light atom (P#1) by ±0.02 Å along three axes. The other force constants began as the perfect supercell's in r²SCAN, with guessed springs for new bonds. Those that a local mode needs were then calculated, by further moves along it, until at least 95% of it lay along calculated moves. That analysis is by our own code. To compare methods, r²SCAN, the screened hybrid HSE06 and the GGAs PBEsol and RPBE were each set to relax the defect in a cell of 64 sites with one k-point, and to move it there along the highest of those modes, up to three (only the highest of a degenerate set), allowing for a small change in their shape. All keep that one lattice. Each method's own would change its values. There is no dispersion term, spin–orbit coupling, temperature or zero-point expansion of the lattice.", "lab_check": "For modes of heavier atoms, r²SCAN passed a check against 45 measured lines in semiconductors, with none in an oxide. It found no mode for one. Its harmonic values of the rest were 2.0% off on average and 9% at worst, and its changes between defects in one host were 8% off, with the right sign in 269 of the 270 that were over 3%. HSE06 was about 2% off, and PBEsol and RPBE 3 to 4% too low. Over both H and heavier atoms, 45 isotope shifts were 4.6% off. Most of the measured lines were read in abstracts, reviews and tables, and no mode in a gap of the host's bands was among them.", "known_error": "No larger cell was tried in this host. In silicon, a cell of this size with this k-mesh mostly gave wavenumbers up to 3% lower than one of 216 sites, and another structure for H beside Pt or Ag. Harder PAW files at 950 eV changed 115 defects' modes by 0.5% on average and 7% at most. Moving every atom changed three defects' by at most 0.2%. A mode near a band's edge can count as local in one cell and not in another, and one can be missed if it's weakly localised, above all in a gap, or if it lies mostly on a displaced neighbour. Under 1,000 cm⁻¹ HSE06's values, which come from its forces, are now and then rough. ", "definitions": "A local mode here lies outside the perfect crystal's phonon bands (over 1% above their top, or in a gap and 2.5% clear of them), and has at least 30% of its kinetic energy on the light atoms and their neighbours. The defect's other atoms may have modes of their own, which are given apart, and only where they were calculated and lie over 2% above the bands. The point group is that of the atoms within about 3 Å of the defect, to 0.05 Å. Modes that it makes degenerate are given as one, at their mean, since the cell's shape and its k-points can split them, and can lower the point group too. Wavenumbers are harmonic unless they're called anharmonic, and are for each element's commonest isotope. Whether a mode shows in infrared absorption or Raman scattering isn't calculated. A light atom's force constants and own wavenumbers are with every other atom held, along its three principal axes, and aren't lines of a spectrum. Its quartiles are those of the wavenumbers among which its kinetic energy along that axis is shared once all atoms move. Inside the host's bands these are rough, since they rest mostly on the perfect crystal's force constants, and are no sharp lines. A small v is a vacancy.", "structure_in_r²SCAN": {"shape": "One P lies between the sites, with 3 Ge at 2.35 Å. One Sb lies 0.33 Å from a 4-fold site of Ge, with 3 Ge at 2.63 Å and 1 P at 3.32 Å. A 4-fold site of Ge is empty, 1.20 Å from the P and 2.12 Å from the Sb. Those two atoms are 3.32 Å apart.", "point_group": "C3v", "atoms_Å": {"P#1": "0.000 0.000 0.000", "Ge#2": "-2.086 -0.760 0.760", "Ge#3": "0.760 2.087 0.760", "Ge#4": "0.760 -0.760 -2.087", "Sb#5": "-1.920 1.919 -1.919"}, "largest_force_left_eV/Å": 0.005}, "electrons_in_r²SCAN": {"net_spin_μB": 0, "least_gap_within_one_spin_at_the_k_point_eV": 0.88, "energies_of_other_net_spins_above_it_unrelaxed_with_64_sites_and_one_k_point_eV": {"2 μB": 0.81}}, "top_of_the_host's_phonon_bands_in_r²SCAN": "297 cm⁻¹, from the force constants of a perfect cell of 216 sites.", "local_modes": [{"r²SCAN_wavenumber_cm⁻¹": 376, "degeneracy": 2, "split_in_this_cell_into_cm⁻¹": [376, 376], "lies": "27% above the host's phonon bands", "shares_of_its_kinetic_energy": {"P#1": 0.76, "Ge#2": 0.07, "Ge#3": 0.07, "Ge#4": 0.07}, "by_method_with_64_sites_and_one_k_point_cm⁻¹": {"r²SCAN": 386, "HSE06": 394, "PBEsol": 368, "RPBE": 375}, "methods'_range_as_%_of_their_mean": 6.9}], "light_atoms_in_r²SCAN": [{"atom": "P#1", "neighbours_Å": {"Ge#3": 2.347, "Ge#4": 2.347, "Ge#2": 2.347}, "principal_axes": [{"axis": "-0.35 -0.81 -0.46", "force_constant_eV/Å²": 13.0, "own_wavenumber_cm⁻¹": 338, "quartiles_cm⁻¹": [380, 380, 380]}, {"axis": "0.74 0.07 -0.67", "force_constant_eV/Å²": 13.0, "own_wavenumber_cm⁻¹": 338, "quartiles_cm⁻¹": [380, 380, 380]}, {"axis": "0.58 -0.58 0.58", "force_constant_eV/Å²": 3.11, "own_wavenumber_cm⁻¹": 165, "quartiles_cm⁻¹": [150, 160, 170]}]}], "bonds_by_method_with_64_sites_and_one_k_point_Å": {"mean from P#1 to Ge#3, Ge#4 and Ge#2": {"r²SCAN": 2.344, "HSE06": 2.345, "PBEsol": 2.356, "RPBE": 2.357}}, "host_crystal": {"primitive_cell_Å": ["0.0000 2.8289 -2.8289", "-2.8285 -2.8288 0.0000", "0.0000 2.8289 2.8289"], "supercell_matrices": {"64 sites": [[2, 4, 2], [2, 0, 2], [2, 0, -2]]}}, "run_times": ["r²SCAN relaxation, force constants and local modes, in VASP, in the small cell, on a 2×2×2 k-mesh (64 atoms): 3,079 s on 32 vCPUs (Intel Xeon).", "r²SCAN relaxation and displacements, in VASP, in the small cell (64 atoms): 972 s on 16 vCPUs (AMD EPYC).", "HSE06 relaxation and displacements, in VASP, in the small cell (64 atoms): 2,827 s on 32 vCPUs (AMD EPYC).", "PBEsol relaxation and displacements, in VASP, in the small cell (64 atoms): 384 s on 16 vCPUs (AMD EPYC).", "RPBE relaxation and displacements, in VASP, in the small cell (64 atoms): 659 s on 16 vCPUs (AMD EPYC).", "r²SCAN single point at another spin, in VASP, in the small cell (64 atoms): 123 s on 32 vCPUs (Intel Xeon)."]}